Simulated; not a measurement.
{"formula": "KSn2Br5", "space_group": "I4/mcm", "property": "band gap", "method": {"name": "HSE06, without phonons or spin–orbit coupling, but for the values that name the coupling", "program": "dft", "known_error": "In our tests on 31 oxides and halides of Zn, Cd, Ga, In, Ge, Sn or Sb, HSE06's gap was nearly always narrower than the measured one, by 0.55 eV on average."}, "notes": ["HSE06's band edges were sought on its k-mesh, at points where the ground state's bands lie at or near their edges, and where its own levels pointed to a narrower gap. So a place that symmetry doesn't fix is usually taken from those bands, and is only rough.", "The change that spin–orbit coupling makes to the gap is from HSE06 made self-consistent with it.", "Coordinates of k are in the reciprocal axes of the conventional cell."], "structure": {"cell": {"a": 8.284, "c": 14.345}, "sites": [["K", "4a", 0, 0, 0.25], ["Sn", "8h", 0.1746, 0.6746, 0], ["Br", "4c", 0, 0, 0], ["Br", "16l", 0.162, 0.662, 0.3609]], "relaxed_in": "r²SCAN+rVV10", "starting_structure": "a calculated one from the Materials Project"}, "values": {"band_gap_eV": 2.98, "gap_type": "indirect", "valence_top_at": "near k = (0.3, 0.3, 1)", "conduction_bottom_at": "zone-boundary point k = (0, 0, 1)", "least_direct_gap_eV": 3.15, "least_direct_gap_at": "zone-boundary point k = (0, 0, 1)", "band_gap_with_spin_orbit_eV": 2.91, "least_direct_gap_with_spin_orbit_eV": 3.08}, "ground_state": {"method": "r²SCAN+rVV10", "program": "dft", "energy_above_hull_meV_per_atom": 0, "band_gap_eV": 2.5, "band_gap_with_spin_orbit_eV": 2.44, "magnetic_order": "none"}, "run_times": {"this_property": ["HSE06 single point with band energies, 2 runs (16 atoms): 14 s (2×2×2 k-mesh, bands at 1 k-point) and 40 s (3×3×3 k-mesh, bands at 5 k-points) on 16 vCPUs (Intel Xeon).", "HSE06+SOC single point with band energies (16 atoms, 2×2×2 k-mesh, bands at 1 k-point): 42 s on 32 vCPUs (AMD EPYC).", "Together these used 37 vCPU-minutes."]}}